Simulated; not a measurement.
{"formula": "CsAgMnCl4", "space_group": "P2_1/m", "property": "magnetic ordering temperature, exchange couplings and magnons", "method": {"name": "r²SCAN+U+rVV10 (U = 1.7 eV on Mn) fit to collinear orders' energies, with a classical Monte Carlo", "program": "The DFT code and UppASD 6.0.2", "known_error": "On oxides and fluorides with a U it was mostly too low, and came within a quarter of the measured ordering temperature for 7 of 9 in our first test but only 1 of 11 in a second, where it gave 0.1 to 2 times the measured one, and it was far too high for a ferromagnetic iodide."}, "notes": ["The couplings are from the energies of collinear orders, with the relaxed crystal held. 17 runs were made, in cells of up to 28 atoms. The k-meshes have 12 to 24 points.", "The magnons are from linear spin-wave theory without anisotropy.", "The Curie–Weiss temperature is much rougher than an ordering temperature, and can have the wrong sign where couplings compete.", "A coupling's neighbours are the number of such pairs that an atom of its first site has, on average.", "With the same couplings, quantum spins S would have mean-field and Curie–Weiss temperatures (S + 1)/S times as large as these classical ones.", "With a U the couplings and magnons may still be too strong. Classical spins order too low, which can hide that in the temperature.", "The remaining notes are on the crystal's structure and ground state.", "In our tests on five chlorides and bromides, the gap in r²SCAN with a U was up to 1.5 eV too narrow.", "r²SCAN+U+rVV10 can choose the wrong magnetic order, or give one to a crystal that really has none."], "values": {"neel_temperature_K": 1.4, "mean_field_temperature_K": 3.3, "curie_weiss_temperature_K": -5.8, "model_keeps_the_order": true, "magnon_bandwidth_meV": 0.4, "fastest_magnon_speed_km_per_s": 0.27, "slowest_magnon_speed_km_per_s": 0.04, "mean_spins_with_what_they_induce_μB": {"Mn": 5.0}, "chief_couplings": [{"pair": "Mn–Mn", "distance_Å": 5.43, "neighbours": 2, "spins": "opposed", "J_meV": -0.38}, {"pair": "Mn–Mn", "distance_Å": 6.07, "neighbours": 2, "spins": "opposed", "J_meV": -0.06}, {"pair": "Mn–Mn", "distance_Å": 6.17, "neighbours": 2, "spins": "parallel", "J_meV": -0.04}, {"pair": "Mn–Mn", "distance_Å": 6.7, "neighbours": 2, "spins": "opposed", "J_meV": -0.14}, {"pair": "Mn–Mn", "distance_Å": 7.1, "neighbours": 2, "spins": "parallel", "J_meV": -0.11}, {"pair": "Mn–Mn", "distance_Å": 8.93, "neighbours": 2, "spins": "opposed", "J_meV": 0.0}, {"pair": "Mn–Mn", "distance_Å": 9.22, "neighbours": 2, "spins": "parallel", "J_meV": 0.0}]}, "structure": {"cell": {"a": 6.171, "b": 7.1, "c": 9.223, "beta": 103.97}, "sites": [["Cs", "2e", 0.2686, 0.25, 0.4209], ["Ag", "2e", 0.633, 0.25, 0.983], ["Mn", "2e", 0.1361, 0.25, 0.8171], ["Cl", "2e", 0.0602, 0.25, 0.0528], ["Cl", "2e", 0.8315, 0.25, 0.608], ["Cl", "4f", 0.3843, -0.0001, 0.7884]], "relaxed_in": "r²SCAN+U+rVV10 (U = 1.7 eV on Mn)", "starting_structure": "a calculated one from the Alexandria database"}, "ground_state": {"method": "r²SCAN+U+rVV10", "program": "dft", "energy_above_hull_meV_per_atom": 78, "magnetic_order": "antiferromagnetic"}, "notes_on_the_results": {"notes": ["They are fitted to E = −Σ J e·e over pairs of unit vectors, so a positive J favours parallel spins. There are 7 couplings, out to 9.2 Å, which take in those of longer bonds. The fit misses the energies by 0.00 meV per spin, where those energies span 1.2 meV per spin.", "All of one atom's couplings add up to: Mn +0.84 meV. In such a sum each counts as positive where it favours this order. In the model, parallel spins lie 1.2 meV per spin above this order, with the structure held.", "In the model this order is stable against every small turn, so no spiral, canting or other order lies lower."]}, "run_times": {"this_property": ["r²SCAN+U+rVV10 single point, 2 runs (14 atoms, 24 k-points, spin-polarised): 19 to 26 s each on 4 vCPUs (Intel Xeon).", "r²SCAN+U+rVV10 single point, 15 runs (28 atoms, 12 k-points, spin-polarised): 9 to 24 s each on 16 vCPUs, summing to 3.4 min.", "UppASD, classical Heisenberg Monte Carlo temperature scan with the model's ground state and spin waves (2 spins and 14 couplings per cell, supercells of some thousands of spins): 14 s on 16 vCPUs (Intel Xeon).", "Together these used 61 vCPU-minutes."]}}